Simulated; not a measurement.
{"material": "amorphous Ca₄₀Si₃₈Al₂₂ oxide", "nominal_atomic_percent": {"Al": 8.84, "Ca": 16.06, "O": 59.84, "Si": 15.26}, "how_its_cells_were_made": "The learned potential PET-MAD-S 1.6 cooled 6 melts of about 99 atoms (starting temperature 3700 to 4200 K) at 82 to 91 K/ps, with its pressure corrected to DFT's, to 45% of their starting temperature, and then to 300 K in a few ps. VASP, in r²SCAN+rVV10 without spin, then relaxed each glass's atoms and volume at 0 K. Springs kept the hot anions from pairing. So fast a quench leaves more disorder than a real glass has, and the composition may really crystallise or unmix.", "cell": "Number 2 of 6. One cell's values scatter about the glass's.", "atoms_in_the_cell": {"Al": 10, "Ca": 16, "O": 61, "Si": 15}, "structure": {"method": "A learned potential's quench, last relaxed in r²SCAN+rVV10 by our DFT code.", "cubic_cell_side_angstrom": 11.237, "positions_angstrom": {"Al": [[9.96, 6.43, 7.79], [10.38, 7.06, 1.85], [9.76, 3.88, 9.13], [8.7, 1.46, 1.09], [1.37, 3.64, 10.58], [0.36, 8.12, 6.23], [9.82, 9.14, 3.74], [4.16, 0.04, 9.37], [9.79, 9.37, 8.42], [2.7, 8.7, 10.13]], "Ca": [[2.38, 3.03, 4.97], [3.82, 2.79, 8.19], [0.91, 2.33, 2.13], [1.77, 5.65, 8.31], [6.39, 10.61, 3.47], [6.91, 4.86, 8.47], [10.97, 5.68, 4.44], [6.3, 2.76, 4.42], [6.96, 0.34, 7.28], [1.67, 10.87, 7.47], [1.73, 9.22, 1.71], [5.11, 2.2, 0.26], [4.37, 8.1, 7.48], [8.54, 9.57, 0.63], [4.32, 6.74, 3.69], [4.06, 5.85, 10.92]], "O": [[7.48, 7.25, 5.86], [6.83, 6.61, 3.41], [4.07, 10.59, 2.16], [4.41, 4.14, 4.61], [7.44, 5.15, 1.4], [11.15, 9.36, 7.37], [0.11, 0.43, 9.2], [1.31, 10.38, 5.07], [2.93, 4.11, 9.93], [4.83, 11.14, 10.98], [5.54, 1.44, 2.56], [10.04, 6.83, 0.2], [3.16, 7.18, 9.27], [2.76, 8.51, 3.65], [5.6, 8.62, 4.36], [11.08, 6.86, 9.04], [3.4, 0.99, 4.08], [7.44, 2.58, 0.67], [10.2, 10.93, 4.03], [8.06, 1.14, 4.62], [3.19, 1.95, 1.58], [5.44, 4.05, 7.05], [0.74, 6.63, 2.38], [3.84, 8.71, 0.32], [1.08, 11.22, 2.53], [11.22, 6.41, 6.57], [1.21, 8.0, 10.95], [9.78, 1.96, 2.44], [3.05, 1.31, 6.56], [2.87, 4.37, 6.75], [3.73, 10.14, 5.74], [1.11, 4.41, 0.9], [8.11, 8.99, 3.97], [2.65, 1.06, 9.33], [2.11, 8.27, 6.25], [5.57, 0.76, 5.52], [6.4, 6.98, 8.31], [5.32, 1.09, 8.64], [0.95, 1.96, 11.11], [6.32, 9.49, 1.23], [4.42, 6.41, 5.97], [8.89, 7.91, 7.85], [1.78, 10.47, 10.93], [9.34, 2.22, 8.8], [3.38, 9.79, 8.81], [9.36, 6.15, 2.93], [0.6, 1.71, 4.49], [8.95, 10.91, 8.47], [6.64, 9.38, 7.3], [8.57, 4.37, 10.34], [8.29, 0.09, 2.19], [10.82, 8.13, 4.69], [7.89, 4.18, 3.9], [9.29, 0.59, 10.94], [9.13, 4.94, 7.86], [10.07, 9.04, 10.12], [5.94, 4.3, 10.65], [1.41, 4.41, 3.45], [3.23, 5.8, 1.83], [0.23, 4.08, 9.35], [10.18, 8.8, 2.07]], "Si": [[9.08, 0.85, 3.46], [4.83, 9.91, 0.82], [1.39, 0.64, 10.3], [4.35, 4.82, 6.1], [10.95, 7.67, 10.42], [0.61, 0.19, 4.02], [7.27, 7.92, 7.36], [2.55, 9.24, 5.01], [7.0, 7.89, 4.44], [4.01, 0.51, 5.55], [9.73, 0.79, 9.38], [3.99, 0.97, 2.54], [7.88, 5.43, 2.95], [1.71, 5.32, 2.11], [7.39, 4.14, 0.15]]}}, "density": {"method": "The volume that VASP's r²SCAN+rVV10 gave after the learned potential's quench.", "known_error": "It was 4% from the measured density (root mean square) in 45 oxide glasses and dense films.", "g_per_cm3": 2.7}, "thermal_conductivity": {"method": "Calculated by the harmonic theory of Allen and Feldman, in r²SCAN+rVV10 without spin, by our plane-wave PAW DFT code. That relaxed the cell's atoms again at its volume, to 0.003 eV/Å, and found its force constants by perturbation theory, at 500 eV and Γ. They were interpolated to 4×4×4 wavevectors, with the long-ranged forces of the Born charges. A mode's diffusivity sums its couplings to the others by the heat flux, and we gave that sum's delta function a Gaussian's standard deviation of 1.2 meV, which is four spacings of the lower half of the modes. The modes have Bose–Einstein statistics, and the structure is frozen at every temperature. Anharmonicity, the long free paths of sound waves, any electrons' heat and a film's interfaces are left out.", "known_error": "It usually reads low, and it failed its check on films. For about 55 bulk oxide glasses at room temperature, it gave a median 0.8 of the measured value, and 0.65 to 1.1 for eight in ten. About a quarter of those were measured as diffusivities, which we multiplied by our own heat capacities. For 19 oxide and nitride films the median was 0.8 too, but that range was 0.5 to 1.6, and it predicted the changes between one laboratory's films no better than assuming none. In–Zn and In–Ga–Zn oxides read 0.45 to 0.75, and no oxide of Hf or Zr could be checked. Other temperatures are nearly unchecked, and the cold values can be much lower still, as Si₃N₄'s was at 100 K.", "at_300_k_w_per_m_k": 0.822, "along_x_y_and_z_at_300_k_w_per_m_k": [0.795, 0.844, 0.826], "by_temperature_w_per_m_k": {"100 K": 0.436, "150 K": 0.599, "200 K": 0.702, "250 K": 0.772, "300 K": 0.822, "400 K": 0.885, "500 K": 0.923, "600 K": 0.946}}, "dielectric_response": {"method": "Perturbation theory in r²SCAN+rVV10 by our DFT code, on a shifted 2×2×2 mesh, with the ions' part from the harmonic modes at Γ. One soft mode can dominate that part in a cell.", "known_error": "These weren't themselves checked against measurements. In 356 oxide cells both constants were a median 2% above those of a method in VASP, whose static constant erred by about 25% against measured oxides. That one was 1.6 to 1.8 times too high for five of nine films with much La or Zr, and only 0.4 to 0.6 of the four highest measured constants, those of Nb₂O₅, SrTa₂O₆, LaLuO₃ and a bismuth borate.", "electronic_dielectric_constant": 2.59, "static_dielectric_constant": 7.11, "mean_born_charges_e": {"Al": 2.57, "Ca": 2.32, "O": -1.76, "Si": 2.97}}, "run_times": ["r²SCAN+rVV10 relaxation, perturbation theory with a field and Allen–Feldman sums in our DFT code (102 atoms): 460 s on 16 vCPUs (AMD EPYC)."]}